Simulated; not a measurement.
{"formula": "BaNiP", "space_group": "Cmce", "property": "relaxed structure and formation energy", "method": {"name": "r²SCAN", "program": "dft", "known_error": "On compounds other than oxides and halides in our tests, it missed measured formation enthalpies by 0.06 eV per atom and volumes by 1.6% on average. Its competing phases and elements may have used one too. Put on one zero, their energies agreed within 0.13 meV per atom in nine of ten, but about one magnetic run in fifty ended in another state."}, "notes": ["A learned potential took the relaxation's first steps, and DFT finished it. No distortion of lower symmetry was looked for, except any that an order of spins or orbitals brings, so the crystal may be unstable against one.", "The hull is built from a list of measured and predicted phases of these elements, in the same method. Most of those were relaxed by a learned potential and then loosely by DFT, which in a few left the potential's cell as it was.", "In our tests the cohesive energies of 22 transition metals missed by 0.4 eV per atom on average, and a compound carries its elements' errors in proportion.", "The formation energy is relative to bcc Ba, ferromagnetic fcc Ni and black P (measured enthalpies usually start from red P or else from white P, which lies higher)."], "caution": "Some of these results are doubtful; see the notes after them.", "structure": {"cell": {"a": 9.847, "b": 7.407, "c": 7.396}, "sites": [["Ba", "8d", 0.189, 0, 0], ["Ni", "8f", 0, 0.1173, 0.3814], ["P", "8f", 0, 0.1751, 0.6737]], "relaxed_in": "r²SCAN", "before_relaxation": {"source": "a guess, made by putting other elements into another crystal's structure, and relaxing or resizing it with learned potentials", "space_group": "Cmce", "cell": {"a": 9.812, "b": 7.422, "c": 7.402}, "sites": [["Ba", "8d", 0.1891, 0, 0], ["Ni", "8f", 0, 0.1184, 0.3807], ["P", "8f", 0, 0.1741, 0.6734]]}}, "values": {"formation_energy_eV_per_atom": -1.016, "energy_above_hull_meV_per_atom": 0, "cohesive_energy_eV_per_atom": 4.37, "band_gap_eV": 0.0, "states_at_fermi_level_per_eV_per_atom": 0.03, "unenhanced_sommerfeld_coefficient_mJ_per_K2_per_mol_of_atoms": 0.08, "density_g_per_cm3": 5.59, "volume_Å3_per_atom": 22.48, "magnetic_order": "none", "dimensions_of_bonding": 3, "is_polar": false, "nearest_neighbours_Å": {"Ni–P": 2.17, "Ba–Ni": 3.3}, "neighbours": {"Ba": "6 Ni (2 at 3.30, 2 at 3.49 and 2 at 3.50 Å), 6 P (2 at 3.30, 2 at 3.31 and 2 at 3.57 Å) and 5 Ba (1 at 3.72 and 4 at 3.89 Å)", "Ni": "3 P (1 at 2.17 and 2 at 2.20 Å), 1 Ni at 2.47 Å and 6 Ba (2 at 3.30, 2 at 3.49 and 2 at 3.50 Å)", "P": "3 Ni (1 at 2.17 and 2 at 2.20 Å) and 6 Ba (2 at 3.30, 2 at 3.31 and 2 at 3.57 Å)"}, "lowest_mixture_of_other_formulas": [{"formula": "Ba3P2", "space_group": "I-42d", "share_of_atoms": 0.5, "formation_energy_eV_per_atom": -1.243, "structure_is_from": "the Materials Project"}, {"formula": "BaNi8P4", "space_group": "I4/m", "share_of_atoms": 0.433, "formation_energy_eV_per_atom": -0.673, "structure_is_from": "OQMD"}, {"formula": "Ni", "share_of_atoms": 0.067}], "energy_above_that_mixture_meV_per_atom": -103}, "notes_on_the_results": {"notes": ["The states at the Fermi level are averaged over about 0.1 eV. Its bands overlap so little that this average may be what gives it most of them, so they and the Sommerfeld coefficient are only rough.", "Through its 6 P, Ba shares a face with 1 Ba, edges with 5 Ba and 6 Ni, and corners with 16 Ba (Ba–P–Ba 105 to 152°) and 6 Ni. Through its 3 P, Ni shares edges with 6 Ba and 1 Ni, and corners with 6 Ba and 4 Ni (Ni–P–Ni 146°).", "Learned potentials relaxed some other structures of this formula and put them higher, and DFT didn't calculate them. The nearest is in space group P2_13, and is estimated to lie about 75 meV per atom higher.", "The relaxed crystal is itself among the listed phases, one built by analogy with a form of BaPdP.", "No lower state came from starting with parallel spins.", "Any gap is under 0.05 eV, as the valence and conduction bands touch or nearly do. They are at most 0.01 eV apart.", "Its bands, in r²SCAN, touch or overlap only slightly, and that functional can close a real gap."]}, "run_times": {"relaxation_and_ground_state": ["The learned potential PET-OMat, first guess at the structure, which DFT may not use (12 atoms): 10 s on 4 vCPUs (Intel Xeon).", "r²SCAN single point, 4 runs (12 atoms): from 17 s (36 k-points, spin-polarised) to 35 s (128 k-points, spin-polarised, light settings) on 4 vCPUs, summing to 95 s.", "r²SCAN single point (12 atoms, 384 k-points): 11 s on 16 vCPUs (AMD EPYC).", "r²SCAN relaxation (12 atoms, 144 k-points, 5 steps): 13 s on 16 vCPUs (Intel Xeon).", "r²SCAN single point with band energies, 2 runs (12 atoms, 192 k-points): 18 s (bands at 172 k-points) and 25 s (bands at 468 k-points) on 16 vCPUs (AMD EPYC).", "r²SCAN single point with band energies, 2 runs (12 atoms, 192 k-points): 20 s (bands at 16 k-points) and 20 s (bands at 15 k-points) on 4 vCPUs (AMD EPYC).", "Together these used 28 vCPU-minutes."]}}